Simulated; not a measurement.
{"formula": "ScSbTe3", "space_group": "Pnma", "property": "lattice thermal conductivity", "of": {"temperature_K": 300}, "method": {"name": "the phonons' Boltzmann equation with three-phonon, four-phonon and isotope scattering, and wave-like tunnelling between branches, on forces from r²SCAN+rVV10", "program": "The DFT code, phono3py 4.13 and FourPhonon 1.3, with our own scripts for the force constants", "known_error": "In our test of r²SCAN+rVV10 near 300 K on 14 crystals of layers or chains, and none of molecules, it was typically a factor of 1.4 from the measured value, and mostly too high."}, "notes": ["The crystal is taken as perfectly ordered, and any mixing of its elements on one kind of site, as in a solid solution, would usually lower the conductivity, and greatly if their masses differ widely.", "The conductivity is a mean over directions, for the perfect lattice as it is at 0 K, whether or not that survives to this temperature.", "The force constants were fitted to the forces in 70 randomly displaced supercells, with Born charges found by perturbation theory with r²SCAN.", "Across weak bonds the value is the least sure: in three layered crystals, other random supercells moved it by 11 to 24%, and the ratio of the best direction to the worst by up to 37%.", "The strongest bonds set the cubic forces' share, which says little of a loosely held atom.", "The carriers' medians are weighted by the heat that each mode carries, and that of the free path needn't be the product of the other two. These medians follow whichever modes still carry the heat, so more scattering can raise them.", "The carriers' speed along a direction is only its part that way, and the figures that name no direction are of the mean.", "Branches are counted from the lowest at each wavevector.", "The phonons' mesh has 375 wavevectors, and a listed mode's share of the heat is that of all its equivalent wavevectors together. The modes nearest Γ also stand for the longer waves that the mesh misses, so their shares, and those of the lowest frequencies, depend on the mesh.", "Tunnelling between branches is in the conductivity, and is left out of the shares of the heat and of the medians.", "An element's sites are numbered in the order in which the structure lists them.", "Wavevectors q are in the reciprocal axes of the conventional cell.", "The values leave out spin–orbit coupling.", "The remaining notes are on the crystal's structure and ground state.", "Without spin–orbit coupling, a narrow gap in r²SCAN+rVV10 of a compound of Sb, Te, Hg or Tl can be too wide as well as too narrow.", "With spin–orbit coupling a gap in r²SCAN+rVV10 is usually too narrow, so it needn't be nearer the real one than the gap without."], "caution": "The crystal's structure or ground state is in some doubt; see the notes after the results.", "structure": {"cell": {"a": 10.54, "b": 4.187, "c": 14.708}, "sites": [["Sc", "4c", 0.1518, 0.25, 0.0357], ["Sb", "4c", 0.047, 0.25, 0.6447], ["Te", "4c", 0.1666, 0.25, 0.4688], ["Te", "4c", 0.2885, 0.25, 0.2102], ["Te", "4c", 0.4944, 0.25, 0.6212]], "relaxed_in": "r²SCAN+rVV10", "starting_structure": "a calculated one from the Alexandria database"}, "values": {"conductivity_W_per_m_K": 1.1, "conductivity_by_axis_W_per_m_K": {"a": 0.77, "b": 2.1, "c": 0.44}, "isotopically_pure_conductivity_W_per_m_K": 1.1, "conductivity_in_100_nm_grains_W_per_m_K": 0.84, "conductivity_by_axis_within_one_100_nm_grain_W_per_m_K": {"a": 0.53, "b": 1.7, "c": 0.29}, "frequency_below_which_heat_is_carried_in_100_nm_grains_cm-1": {"50%": 44, "90%": 97}, "percent_of_heat_by_the_lowest_three_branches_in_100_nm_grains": 32, "lattice_thermal_diffusivity_mm2_per_s": 0.89, "isochoric_heat_capacity_MJ_per_m3_K": 1.24, "heat_carriers": {"median_free_path_nm": 13, "median_speed_km_per_s": 1.3, "median_lifetime_ps": 11, "percent_of_heat_capacity_that_carries_half_the_heat": 1.6}, "heat_carriers_along_the_best_direction": {"median_speed_km_per_s": 1.1, "median_lifetime_ps": 8.0, "percent_of_heat_capacity_that_carries_half_the_heat": 2.8}, "heat_carriers_along_the_worst_direction": {"median_speed_km_per_s": 1.0, "median_lifetime_ps": 29, "percent_of_heat_capacity_that_carries_half_the_heat": 0.12}, "frequency_below_which_heat_is_carried_cm-1": {"50%": 30, "90%": 80}, "percent_of_heat_by_frequency_cm-1": {"0 to 20": 35, "20 to 40": 24, "40 to 60": 18, "60 to 80": 13, "80 to 100": 3, "100 to 120": 0, "120 to 140": 1, "140 to 160": 1, "over 160": 5}, "percent_of_heat_by_branch": {"1": 15, "2": 17, "3": 13, "4": 5, "5": 6, "6": 4, "7 to 60": 39}, "modes_that_carry_the_most_heat": [{"branch": 3, "at": "q = (0, 1/15, 0)", "equivalent_wavevectors": 2, "frequency_cm-1": 18, "speed_km_per_s": 3.2, "lifetime_ps": 57, "percent_of_heat": 3.7}, {"branch": 3, "at": "q = (1/5, 0, 0)", "equivalent_wavevectors": 2, "frequency_cm-1": 17, "speed_km_per_s": 2.5, "lifetime_ps": 53, "percent_of_heat": 2.5}, {"branch": 3, "at": "q = (0, 1/15, 1/5)", "equivalent_wavevectors": 4, "frequency_cm-1": 20, "speed_km_per_s": 3.0, "lifetime_ps": 27, "percent_of_heat": 2.4}, {"branch": 2, "at": "q = (0, 1/15, 1/5)", "equivalent_wavevectors": 4, "frequency_cm-1": 13, "speed_km_per_s": 2.0, "lifetime_ps": 55, "percent_of_heat": 2.1}, {"branch": 2, "at": "q = (1/5, 1/15, 0)", "equivalent_wavevectors": 4, "frequency_cm-1": 13, "speed_km_per_s": 1.5, "lifetime_ps": 76, "percent_of_heat": 2.0}, {"branch": 2, "at": "q = (0, 1/15, 0)", "equivalent_wavevectors": 2, "frequency_cm-1": 12, "speed_km_per_s": 2.2, "lifetime_ps": 70, "percent_of_heat": 2.0}, {"branch": 1, "at": "q = (1/5, 1/15, 1/5)", "equivalent_wavevectors": 8, "frequency_cm-1": 13, "speed_km_per_s": 1.5, "lifetime_ps": 45, "percent_of_heat": 1.9}, {"branch": 2, "at": "q = (1/5, 0, 1/5)", "equivalent_wavevectors": 4, "frequency_cm-1": 15, "speed_km_per_s": 1.8, "lifetime_ps": 48, "percent_of_heat": 1.9}], "heat_capacity_weighted_anharmonic_linewidth_percent_of_frequency": 2.1, "cubic_forces_at_classical_thermal_displacements_percent_of_harmonic": 21, "four_phonon_percent_of_heat_carrying_phonons_scattering": 14, "tunnelling_percent_of_conductivity": 6}, "ground_state": {"method": "r²SCAN+rVV10", "program": "dft", "energy_above_hull_meV_per_atom": 21, "magnetic_order": "none"}, "notes_on_the_results": {"notes": ["The conductivity would be 19% higher without four-phonon scattering, and 3% lower in the relaxation-time approximation.", "Our own correction for the longest sound waves, which phono3py's mesh samples poorly, gives 12% of the conductivity.", "The grains' walls are taken to scatter every phonon. The conductivity in grains includes 0.07 W/(m K) of tunnelling, which was calculated again with the walls' scattering added to the modes' widths. The values by axis within one grain include tunnelling.", "Tunnelling isn't calculated again for the mean values without four-phonon scattering and with one isotope of each element, but is held at 0.07 W/(m K).", "By the fitted force constants, the lowest optical mode at Γ is 22 cm⁻¹, moving the atoms mostly along a, with 66% of its kinetic energy on Te (34% on Te2 and 20% on Te3) and 27% on Sb; and the lowest mode of the waves that double the cell, at q = (0, 0, 1/2), is 16 cm⁻¹, moving the atoms mostly along a, with 69% of its kinetic energy on Te (24% on Te2 and 23% on Te3) and 23% on Sb. Under 40 cm⁻¹ the fit can be off by tens of cm⁻¹, and can hide a weak instability. A mode can be low because its atoms are heavy, so these shares needn't show which atom is held most loosely.", "A separate calculation of its harmonic spectrum, by frozen waves, found no imaginary mode at its own wavevectors.", "The remaining notes are on the crystal's structure and ground state.", "The ground state's band edges weren't searched for again with spin–orbit coupling, so its gap with that may be too wide."]}, "run_times": {"this_property": ["Drawing of randomly displaced supercells: 1 s on 4 vCPUs (Intel Xeon).", "r²SCAN+rVV10 single point, 74 runs: from 15 s (80 atoms, 2 k-points) to 2.2 min (100 atoms, 12 k-points) on 16 vCPUs (AMD EPYC), summing to 42 min.", "r²SCAN DFPT permittivity and Born charges with their ground state (20 atoms, 48 k-points, 180-point k-mesh for the density and further k-points of its own for the field's response): 9.1 min on 16 vCPUs (AMD EPYC).", "phono3py and FourPhonon, phonon Boltzmann transport with three-phonon scattering and randomly sampled four-phonon processes, after a fit of force constants to given forces (20 atoms, 375 three-phonon q-points): 4.6 min on 16 vCPUs (AMD EPYC).", "Together these used 15 vCPU-hours."]}}